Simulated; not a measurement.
{"formula": "K4SnO4", "space_group": "P-1", "property": "point defect", "of": {"defect": "N on O's site", "site": ["O", "2i", 0.1324, 0.66, 0.585]}, "method": {"name": "r²SCAN supercell at one k-point, searched from several starting structures in PBEsol, corrected for its size, and set against HSE06's band edges", "program": "VASP 6.6.1, with our DFT code for the band edges and the permittivity, and pydefect 0.10.1 for the correction", "known_error": "Twenty-four acceptors' levels were 0.26 eV from measured ones on average, and mostly too deep; formation energies were 0.5 eV off for Schottky and Frenkel pairs, nearly all in halides, and a like calculation of neutral oxygen vacancies was 0.8 eV off."}, "notes": ["The remaining notes are on the crystal's structure and ground state.", "The gap in r²SCAN is typically 20 to 30% too narrow, by our tests."], "caution": "Some of these results are doubtful; see the notes after them.", "structure": {"cell": {"a": 6.502, "b": 6.516, "c": 9.736, "alpha": 71.77, "beta": 79.76, "gamma": 67.15}, "sites": [["K", "2i", 0.2224, 0.4604, 0.1157], ["K", "2i", 0.2417, 0.2622, 0.5258], ["K", "2i", 0.2573, 0.9129, 0.3314], ["K", "2i", 0.2746, 0.0112, 0.9409], ["Sn", "2i", 0.2785, 0.6549, 0.7467], ["O", "2i", 0.0327, 0.7964, 0.8787], ["O", "2i", 0.1324, 0.66, 0.585], ["O", "2i", 0.4641, 0.3419, 0.8544], ["O", "2i", 0.4679, 0.8468, 0.6921]], "relaxed_in": "r²SCAN", "starting_structure": "a measured one from the Crystallography Open Database"}, "values": {"stable_charges": null, "transition_levels": null, "formation_energy_with_fermi_level_at_valence_band_top_eV": null, "formation_energy_with_fermi_level_in_mid_gap_eV": null}, "ground_state": {"method": "r²SCAN", "program": "our DFT code", "energy_above_hull_meV_per_atom": 0, "magnetic_order": "none"}, "notes_on_the_results": {"notes": ["Charges from +3 to −1 were calculated, in a supercell of 54 atoms whose images lie 10.7 Å apart. There, at one mean-value k-point, away from Γ, VASP relaxed 21 defect structures with PBEsol, and then, with r²SCAN, the best at each charge that the defect held. A relaxation stops, often at its first step in the second functional, once it is predicted to gain under 4 meV more in the first or 8 meV in the second, and that gain is counted. One that runs out of steps may have up to 50 meV left. The size correction (after Kumagai and Oba) uses a static permittivity of 6.7 to 8.1 by axis. Of three sites it is on the one that is lowest at a charge of −1, by 0.12 and 0.25 eV in PBEsol. Its other charges were started only there, and on another site its levels may differ. Of the four sites that O has, only three were calculated.", "The band edges are HSE06's, by our DFT code, 4.0 eV apart. Aligned by the mean electrostatic potential, HSE06's valence-band top lies 0.77 eV below r²SCAN's, and its conduction-band bottom 0.29 eV above r²SCAN's, whose gap is 2.96 eV with the supercell's settings. These values leave out spin–orbit coupling, which hardly changes the ground state's gap. Unless it is said below, a deep level stays put while those edges move, so its depth changes by that edge's shift.", "The defect's levels aren't settled, since at a charge of +3 and +2 the whole cell rearranged. Started from the same rearrangement, the perfect supercell gains nothing that matters in PBEsol, so the rearrangement is the defect's own, and reaches too far for this cell.", "The study goes on without counting those runs of the defect, so none of the numbers below is settled. That leaves no calculated state at a charge of +2, though one there may be stable. It may lie far lower, so any formation energy below may be far too high, and any charge beyond those that were calculated is a guess. As the Fermi level rises through the gap, the defect's charge goes from +1 to 0, then −1. (+1/0) lies 1.38 eV above the valence-band top and 2.63 eV below the conduction-band bottom. (0/−1) lies 3.05 eV above the valence-band top and 0.96 eV below the conduction-band bottom. A missing state could only deepen the acceptor level.", "At a charge of −1, it has 1 Sn at 1.98 Å and 3 K at 2.62 to 2.70 Å, where O had 1 Sn at 1.96 Å and 3 K at 2.63 to 2.69 Å. At a charge of 0, with one unpaired electron and 82% of the atoms' spin on one N, it has 1 Sn at 2.04 Å and 3 K at 2.65 to 2.84 Å, where O had 1 Sn at 1.96 Å and 3 K at 2.63 to 2.69 Å. At a charge of +1, with two unpaired electrons and 88% of the atoms' spin on one N and one O, it has 1 O at 1.25 Å, where O had 1 Sn at 1.96 Å and 3 K at 2.63 to 2.69 Å (of which 3 K are now 3.43 to 4.53 Å away and 1 Sn is now 2.39 Å away), and lies 2.0 Å off the site, and one Sn atom has moved 0.9 Å off its site.", "Formation energy, not settled: 2.68 eV with the Fermi level in mid-gap (1.30 eV at the valence-band top and 1.72 eV at the conduction-band bottom), under the conditions of growth that favour the defect most, with chemical potentials, counted from the elements at 0 K, of −1.03 eV for N and −3.24 eV for O, in equilibrium with N₂ gas at 1000 K and 1 bar and solid K₄SnO₃ from the Materials Project.", "At a charge of −1 the defect can capture a hole from the valence-band top, which frees 3.05 eV. Its luminescence isn't settled, since its levels aren't, so these numbers are only for information. The atoms then move, by 2.1 amu^½ Å in mass-weighted distance, and give 0.86 eV to phonons, so the emission peaks at 2.19 eV. Of that relaxation, 0.46 eV is the correction for the cell's size, mostly for the ions' polarisation beyond it. The motion and its forces are only those within the cell. By the forces that set off that motion, the phonons' mean energy is 47 meV, and so the Huang–Rhys factor is 18. That makes the band 0.47 eV wide at half its height in the cold, and 0.56 eV at 300 K. The two states' parabolas cross 1.4 eV up, which is the classical barrier to capture without light. Any error in HSE06's gap passes into these energies.", "At a charge of +3 and +2 at least one starting structure didn't settle, or rearranged the whole cell, and is left out.", "These further numbers aren't settled. States at a charge of +3 and +2 aren't counted, since the whole cell rearranged. If they are counted, then by r²SCAN's own states, at +3, +2, +1, 0 and −1, (+2/0) lies 1.68 eV above the valence-band top, and the uncounted state at a charge of +3 misses being stable by 0.33 eV.", "Each charge's spin was chosen at a k-point that splits degenerate levels, and in PBEsol unless another came close there, so a higher one may be the true one. At a charge of +1 it has moved so far that it is really an interstitial beside a vacancy. Only the nearest neighbours are listed, so longer bonds may be left out."]}, "run_times": {"this_property": ["Our DFT code, r²SCAN single point (18 atoms, 32 k-points): 11 s on 4 vCPUs (AMD EPYC 9R14).", "Our DFT code, HSE06 single point with band energies (18 atoms, 32 k-points, bands at 1 k-point): 6.8 min on 16 vCPUs (AMD EPYC).", "Our DFT code, r²SCAN single point with band energies (18 atoms, 60 k-points, bands at 4 k-points): 9 s on 16 vCPUs (AMD EPYC).", "Our DFT code, r²SCAN DFPT Γ-point phonons, permittivity and Born charges with their ground state (18 atoms, 32 k-points, further k-points of its own for the field's response): 52 s on 16 vCPUs (AMD EPYC).", "pydefect, finite-size charge corrections, 24 runs: 2 to 3 s each on 4 vCPUs, summing to 51 s.", "Its runs, timed or not, include those on the perfect crystal, and any on an element, but not those behind its hull of competing phases."]}}